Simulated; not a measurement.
{"formula": "Zn2CrWO6", "space_group": "P2_1/c", "property": "band gap", "method": {"name": "HSE06, without phonons or spin–orbit coupling", "program": "dft", "known_error": "In our tests on 44 magnetic insulators of 3d metals, HSE06 missed the measured gap, mostly an edge of absorption, by 0.7 eV on average, and was usually too wide."}, "notes": ["The least direct gap is taken within one spin.", "Spin–orbit coupling, which is left out, may change this gap.", "An atomic sphere holds only a third to three quarters of a 4d or 5d ion's spin.", "Coordinates of k are in the reciprocal axes of the conventional cell.", "The remaining notes are on the crystal's structure and ground state.", "The gap in r²SCAN+U may be too narrow, but a U on Mo or W can also open a gap in a crystal that is really a metal.", "The magnetic orders were compared without spin–orbit coupling, which is strong on W, and can change which is lowest.", "r²SCAN+U can choose the wrong magnetic order, or give one to a crystal that really has none."], "caution": "Some of these results are doubtful; see the notes after them.", "values": {"band_gap_eV": 1.18, "gap_type": "indirect", "valence_top_at": "zone-boundary point k = (0.5, 0, 0)", "conduction_bottom_at": "Γ", "least_direct_gap_eV": 1.36, "least_direct_gap_at": "zone-boundary point k = (0.5, 0, 0)", "band_gap_with_spin_orbit_eV": null, "sizes_of_the_largest_moments_within_atomic_spheres_μB": {"Cr": 2.52, "W": 0.44}}, "structure": {"cell": {"a": 5.16, "b": 5.197, "c": 9.121, "beta": 123.89}, "sites": [["Zn", "4e", 0.2408, 0.0281, 0.7513], ["Cr", "2a", 0, 0, 0], ["W", "2d", 0.5, 0, 0.5], ["O", "4e", 0.1366, 0.0867, 0.2509], ["O", "4e", 0.239, 0.6724, 0.0611], ["O", "4e", 0.3937, 0.1761, 0.0667]], "relaxed_in": "r²SCAN+U (U = 1 eV on Cr and 3 eV on W)", "starting_structure": "a calculated one from the Alexandria database"}, "ground_state": {"method": "r²SCAN+U", "program": "dft", "energy_above_hull_meV_per_atom": 102, "band_gap_eV": 1.16, "band_gap_with_spin_orbit_eV": 1.14, "magnetic_order": "ferromagnetic"}, "notes_on_the_results": {"notes": ["Both edges belong to the majority spin.", "HSE06 can hold up moments and open a false gap in a compound of a 4d or 5d metal that is really a metal, as many ruthenates and molybdates are.", "HSE06 with spin–orbit coupling isn't set up here for magnets. The change that the coupling makes in r²SCAN+U would leave a gap of 1.17 eV, but what it does to this partly filled shell there needn't hold in HSE06.", "The remaining notes are on the crystal's structure and ground state.", "Another structure of this formula, one from the Materials Project in space group P1, lies 10 meV per atom below the crystal.", "The lowest calculated mixture of competing phases rests on the fitted energy of W, with which that metal's compounds are usually off by 0.1 eV for each of its atoms, and seldom by over 0.3. Alloys and other metal-rich compounds of W are left out in r²SCAN+U, and one of them might lower the mixture.", "The gap depends on the magnetic order: on the k-points of the final runs in r²SCAN+U, an order with opposed spins at +3.2 meV per Cr or W atom has a gap about 0.3 eV wider than the given order's."]}, "run_times": {"this_property": ["HSE06 single point with band energies, 2 runs (20 atoms, 36 k-points, bands at 9 k-points, spin-polarised): 62 to 64 s each on 16 vCPUs (AMD EPYC).", "PBEsol+U single point, 2 runs (20 atoms, 18 k-points, spin-polarised): 8 to 9 s each on 4 vCPUs (AMD EPYC).", "PBEsol+U search for the lowest filling of the orbitals (20 atoms, 18 k-points, spin-polarised, light settings): 2.1 min on 4 vCPUs (AMD EPYC).", "Together these used 43 vCPU-minutes."]}}